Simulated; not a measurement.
{"formula": "Bi2SiO5", "space_group": "Cmc2_1", "property": "point defect", "of": {"defect": "interstitial Bi"}, "method": {"name": "r²SCAN supercell at one k-point, searched from several starting structures in PBEsol, corrected for its size, and set against HSE06's band edges", "program": "VASP 6.6.1, with our DFT code for the band edges and the permittivity, and pydefect 0.10.1 for the correction", "known_error": "This sort of defect wasn't checked systematically, but donors' levels deeper than 0.1 eV were 0.4 eV from measured ones on average, and anion vacancies' 0.6 eV; formation energies were 0.5 eV off for Schottky and Frenkel pairs, nearly all in halides, and a like calculation of neutral oxygen vacancies was 0.8 eV off."}, "notes": ["Charges from +3 to −1 were calculated, in a supercell of 64 atoms whose images lie 9.7 Å apart. There, at one mean-value k-point, away from Γ, VASP relaxed 20 defect structures with PBEsol, and then, with r²SCAN, the best at each charge that the defect held. A relaxation stops, often at its first step in the second functional, once it is predicted to gain under 4 meV more in the first or 8 meV in the second, and that gain is counted. One that runs out of steps may have up to 50 meV left. The size correction (after Kumagai and Oba) uses a static permittivity of 16 to 46 by axis.", "The band edges are HSE06's, by our DFT code, 4.0 eV apart. Aligned by the mean electrostatic potential, HSE06's valence-band top lies 0.55 eV below r²SCAN's, and its conduction-band bottom 0.20 eV above r²SCAN's, whose gap is 3.27 eV with the supercell's settings. These values leave out spin–orbit coupling, which narrows the ground state's gap by 0.35 eV. Unless it is said below, a deep level stays put while those edges move, so its depth changes by that edge's shift.", "Each charge's spin was chosen in PBEsol, at a k-point that splits degenerate levels, so a higher one may be the true one. Only its likeliest places were calculated, so a lower one may have been missed. Only the nearest neighbours are listed, so longer bonds may be left out.", "The remaining notes are on the crystal's structure and ground state.", "With spin–orbit coupling a gap in r²SCAN is usually too narrow, so it needn't be nearer the real one than the gap without."], "caution": "Some of these results are doubtful; see the notes after them.", "values": {"stable_charges": null, "transition_levels": null, "formation_energy_with_fermi_level_at_valence_band_top_eV": null, "formation_energy_with_fermi_level_in_mid_gap_eV": null}, "structure": {"cell": {"a": 15.236, "b": 5.49, "c": 5.34}, "sites": [["Bi", "8b", 0.1654, 0.2186, 0], ["Si", "4a", 0, 0.3223, 0.4382], ["O", "4a", 0, 0.4777, 0.7036], ["O", "8b", 0.0909, 0.1741, 0.4179], ["O", "8b", 0.2512, 0.4864, 0.2248]], "relaxed_in": "r²SCAN", "starting_structure": "a calculated one from the Materials Project"}, "ground_state": {"method": "r²SCAN", "program": "our DFT code", "energy_above_hull_meV_per_atom": 11, "magnetic_order": "none"}, "notes_on_the_results": {"notes": ["The defect's levels aren't settled, since at a charge of +1 and −1 the whole cell rearranged. Started from the same rearrangement, the perfect supercell gains nothing that matters in PBEsol, so the rearrangement is the defect's own, and reaches too far for this cell.", "The study goes on without counting those runs of the defect, so none of the numbers below is settled. As the Fermi level rises through the gap, the defect's charge goes from +3 to +1, then 0, then −1. (+3/+1) lies 2.78 eV above the valence-band top and 1.25 eV below the conduction-band bottom. It takes more than one electron at once, but there the charge +2 lies 0.02 eV higher, so near that a negative U isn't shown. (+1/0) lies 2.98 eV above the valence-band top and 1.04 eV below the conduction-band bottom. (0/−1) lies 3.26 eV above the valence-band top and 0.77 eV below the conduction-band bottom.", "At a charge of +3, it has 4 O at 2.18 to 2.42 Å. At a charge of +1, it has 4 O at 2.23 to 2.68 Å, and one O atom has moved 0.8 Å away from it. At a charge of 0, with one unpaired electron and 47% of the atoms' spin on one Bi, it has 3 O at 2.39 to 2.64 Å and 1 Si at 2.76 Å, and 3 O atoms have moved 1.0 to 1.2 Å away from it. At a charge of −1, it has 3 O at 2.31 to 2.68 Å, and 3 O atoms have moved 0.7 to 0.9 Å away from it.", "Formation energy, not settled: 3.07 eV with the Fermi level in mid-gap (−2.97 eV at the valence-band top and 4.80 eV at the conduction-band bottom), under the conditions of growth that favour the defect most, with a chemical potential, counted from the element at 0 K, of 0.00 eV for Bi, in equilibrium with elemental Bi. Under the conditions that favour it least, it costs 1.60 eV more. Where the energy is below zero, the defect would form until it had moved the Fermi level. These energies put the crystal 11 meV per atom above its competing phases of other formulas, which is within the functional's error, so it is taken as level with them, which narrows the chemical potentials' range or fixes them.", "At a charge of +1 the defect can capture a hole from the valence-band top, which frees 2.76 eV. Its luminescence isn't settled, since its levels aren't, so these numbers are only for information. The atoms then move, by 8.7 amu^½ Å in mass-weighted distance, and give 0.86 eV to phonons, so the emission peaks at 1.89 eV. Of that relaxation, 0.35 eV is the correction for the cell's size, mostly for the ions' polarisation beyond it. The motion and its forces are only those within the cell. By the forces that set off that motion, the phonons' mean energy is 45 meV, and so the Huang–Rhys factor is 19. That makes the band 0.47 eV wide at half its height in the cold, and 0.55 eV at 300 K. The two states' parabolas cross 1.0 eV up, which is the classical barrier to capture without light. Any error in HSE06's gap passes into these energies. This capture is at the level (+2/+1), 2.76 eV above the valence-band top and 1.27 eV below the conduction-band bottom. That isn't among the levels above, since the state at a charge of +2 misses being stable by 0.02 eV where it comes nearest. In that state, with one unpaired electron and 48% of the atoms' spin on one Bi, it has 5 O at 2.26 to 2.73 Å.", "At a charge of +1 and −1 at least one starting structure didn't settle, or rearranged the whole cell, and is left out.", "These further numbers aren't settled. States at a charge of +1 and −1 aren't counted, since the whole cell rearranged. If they are counted, then by r²SCAN's own states, at +3, +2, +1, 0 and −1, (+3/+1) lies 1.35 eV below the conduction-band bottom, and (+1/−1) lies 1.21 eV below the conduction-band bottom.", "The remaining notes are on the crystal's structure and ground state.", "Without spin–orbit coupling, a wide gap in r²SCAN of an oxide of Bi is typically within about 10% of the measured edge of absorption."]}, "run_times": {"this_property": ["Our DFT code, HSE06 single point (16 atoms, 24 k-points): 20 s on 16 vCPUs (AMD EPYC).", "Our DFT code, r²SCAN single point with band energies (16 atoms, 100 k-points, bands at 4 k-points): 19 s on 4 vCPUs (AMD EPYC).", "Our DFT code, r²SCAN DFPT Γ-point phonons, permittivity and Born charges with their ground state (16 atoms, 36 k-points, 36-point k-mesh for the density and further k-points of its own for the field's response): 72 s on 4 vCPUs (AMD EPYC 9R05).", "Our DFT code, r²SCAN DFPT Γ-point phonons with their ground state (16 atoms, 200 k-points): 54 s on 16 vCPUs (AMD EPYC).", "pydefect, finite-size charge corrections, 28 runs: 1 to 5 s each on 4 vCPUs, summing to 75 s.", "Its runs, timed or not, include those on the perfect crystal, and any on an element, but not those behind its hull of competing phases."]}}